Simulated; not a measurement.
{"formula": "FrNbF6", "space_group": "P4_2/mcm", "property": "refractive index and optical absorption", "method": {"name": "r²SCAN by independent particles, moved to HSE06's gap, without excitons, local fields, phonons or spin–orbit coupling", "program": "dft", "known_error": "In our tests on 54 crystals with direct gaps over 1.2 eV, it missed the refractive index measured below the gap by 3% on average, while Abbe numbers were about a quarter too high, and absorption near the edge was often only half the measured."}, "notes": ["The onsets share the error of HSE06's gap. We have no test on such crystals, and in our tests on other compounds of early transition metals HSE06 was usually wider than the measured gap, mostly an edge of absorption, by 0.4 to 1.0 eV.", "The remaining notes are on the crystal's structure and ground state.", "Rough estimates, from structures that learned potentials relaxed, put some other structures of this formula higher, and DFT didn't calculate them.", "Nearly all the compounds of Fr from which the hull is built are copies of like elements' compounds, so a missing competing phase is likelier than usual.", "The gap of a halide in r²SCAN is typically 25 to 35% too narrow, by our tests.", "With spin–orbit coupling a gap in r²SCAN is usually too narrow, so it needn't be nearer the real one than the gap without."], "caution": "Some of these results are doubtful; see the notes after them.", "structure": {"cell": {"a": 5.792, "c": 10.438}, "sites": [["Fr", "2b", 0, 0, 0.25], ["Nb", "2c", 0.5, 0.5, 0], ["F", "4i", 0.2665, 0.2665, 0], ["F", "8o", 0.3355, 0.3355, 0.3714]], "relaxed_in": "r²SCAN", "starting_structure": "a guess, made by putting other elements into another crystal's structure, with its cell estimated from like compounds, by learned potentials and a fit to DFT's volumes"}, "values": {"refractive_index_at_long_wavelengths": 1.48, "electronic_permittivity": 2.19, "refractive_index_at_589_nm": 1.49, "birefringence_at_long_wavelengths": 0.0, "birefringence_at_589_nm": 0.0, "abbe_number": 59, "onset_of_direct_absorption_at_1_per_μm_eV": 7.67, "onset_above_band_gap_eV": 0.1, "onset_of_direct_absorption_at_10_per_μm_eV": 7.97, "direct_absorption_at_589_nm_per_μm": 0, "efficiency_of_an_ideal_solar_cell_0.5_μm_thick_by_direct_absorption_percent": 0.0}, "ground_state": {"method": "r²SCAN", "program": "dft", "energy_above_hull_meV_per_atom": 0, "magnetic_order": "none"}, "notes_on_the_results": {"notes": ["Every transition is moved up by 1.42 eV, which makes the least direct gap 7.60 eV, as in HSE06. The band gap in HSE06 is 7.57 eV, and without phonons nothing is absorbed between the two.", "The transition across r²SCAN's least direct gap, at X, is forbidden or nearly so: its Kane energy 2|p|²/m is under 0.01 eV. The first transition at that point whose mean Kane energy is 1 eV or more lies 0.61 eV higher.", "The polarisations' onsets lie close together: their spread, from where one reaches 1 per μm to where all do, is 0.01 eV.", "Up to 15 eV, the mean ε₂, smoothed by 0.1 eV, has peaks of 7.7 at 8.3 eV and 4.2 at 12.4 eV.", "Spin–orbit coupling, which is left out, narrows the least direct gap by 0.55 eV, and may move the onsets by as much."]}, "run_times": {"this_property": ["HSE06 single point with band energies (16 atoms, 18 k-points, bands at 6 k-points): 30 s on 16 vCPUs (AMD EPYC).", "r²SCAN single point with independent-particle optics, 2 runs (16 atoms, 75 k-points): 19 s (1 k-point for the optics, 53 empty bands) and 4.4 min (82 empty bands, k·p interpolation between the k-points) on 4 vCPUs (AMD EPYC).", "Together these used 27 vCPU-minutes."]}}